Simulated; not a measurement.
{"formula": "Y2MoO3(SeO3)3", "space_group": "P-1", "property": "point defect", "of": {"defect": "interstitial H"}, "method": {"name": "r²SCAN supercell at one k-point, searched from several starting structures in PBEsol, corrected for its size, and set against HSE06's band edges", "program": "VASP 6.6.1, with our DFT code for the band edges and the permittivity, and pydefect 0.10.1 for the correction"}, "notes": ["Charges from +1 to −3 were calculated, in a supercell of 108 atoms whose images lie 9.9 Å apart. There, at one mean-value k-point, away from Γ, VASP relaxed 16 defect structures with PBEsol, and then, with r²SCAN, the best at each charge that the defect held. A relaxation stops, often at its first step in the second functional, once it is predicted to gain under 4 meV more in the first or 8 meV in the second, and that gain is counted. One that runs out of steps may have up to 50 meV left. The size correction (after Kumagai and Oba) uses a static permittivity of 9.2 to 13.0 by axis.", "The remaining notes are on the crystal's structure and ground state.", "In a wide-gap oxide of Ti, V, Nb, Ta, Mo or W, the gap in r²SCAN is typically 0 to 15% below the measured edge of absorption, by our tests."], "values": {"host_band_gap_eV": 4.18, "stable_charges": [1, 0, -1], "transition_levels": [{"charges": "+1/0", "above_valence_band_eV": 2.82, "below_conduction_band_eV": 1.36}, {"charges": "0/-1", "above_valence_band_eV": 3.42, "below_conduction_band_eV": 0.77}], "formation_energy_with_fermi_level_at_valence_band_top_eV": {"+1": -1.4, "0": 1.42, "-1": 4.84, "-2": 9.24}, "formation_energy_with_fermi_level_in_mid_gap_eV": 0.69, "growth_for_these_energies": {"favours_the_defect": "most", "chemical_potentials_from_elements_at_0_K_eV": {"H": -0.92}, "in_equilibrium_with": ["elemental Se", "solid H₂O from the Materials Project", "solid Y₂MoO₄(SeO₃)₂ (structure by analogy)"]}, "unpaired_electrons": {"+1": 0, "0": 1, "-1": 0}, "capture_of_a_carrier": {"charge_before": 0, "captures": "hole", "zero_phonon_line_eV": 2.82, "relaxation_energy_eV": 0.74, "mean_phonon_energy_meV": 87, "huang_rhys_factor": 8.5, "classical_barrier_to_nonradiative_capture_eV": 1.45, "emission_peak_if_radiative_eV": 2.08, "emission_width_at_300_K_eV": 0.62}}, "structure": {"cell": {"a": 6.513, "b": 7.086, "c": 10.783, "alpha": 84.84, "beta": 73.19, "gamma": 86.46}, "sites": [["Y", "2i", 0.2027, 0.1825, 0.1686], ["Y", "2i", 0.2676, 0.3608, 0.4909], ["Mo", "2i", 0.2782, 0.1077, 0.7946], ["Se", "2i", 0.2026, 0.6604, 0.2167], ["Se", "2i", 0.2123, 0.8599, 0.5064], ["Se", "2i", 0.3424, 0.6368, 0.8578], ["O", "2i", 0.0402, 0.1916, 0.393], ["O", "2i", 0.0593, 0.8723, 0.1959], ["O", "2i", 0.0816, 0.6001, 0.3816], ["O", "2i", 0.1, 0.4996, 0.149], ["O", "2i", 0.1775, 0.8287, 0.8208], ["O", "2i", 0.2133, 0.1665, 0.9549], ["O", "2i", 0.2817, 0.0381, 0.5831], ["O", "2i", 0.3062, 0.3255, 0.7011], ["O", "2i", 0.3585, 0.662, 0.5403], ["O", "2i", 0.4269, 0.3453, 0.2706], ["O", "2i", 0.4499, 0.7282, 0.9617], ["O", "2i", 0.4533, 0.9752, 0.2323]], "relaxed_in": "r²SCAN", "starting_structure": "a measured one from the Crystallography Open Database"}, "ground_state": {"method": "r²SCAN", "program": "our DFT code", "energy_above_hull_meV_per_atom": 0, "magnetic_order": "none"}, "notes_on_the_results": {"notes": ["Aligned by the mean electrostatic potential, HSE06's valence-band top lies 0.60 eV below r²SCAN's, and its conduction-band bottom 0.36 eV above r²SCAN's, whose gap is 3.22 eV with the supercell's settings. Unless it is said below, a deep level stays put while those edges move, so its depth changes by that edge's shift.", "At a charge of +1, it has 1 O at 0.98 Å. At a charge of 0, with one unpaired electron and 80% of the atoms' spin on one Mo, it has 1 O at 0.97 Å. At a charge of −1, it has 1 Se at 1.49 Å.", "From H₂ gas at 1000 K and 1 bar, whatever else that would form, H⁺ costs −1.61 eV with the Fermi level at the valence-band top.", "At a charge of 0 the defect can capture a hole from the valence-band top, which frees 2.82 eV. The atoms then move, by 1.6 amu^½ Å in mass-weighted distance, and give 0.74 eV to phonons, so the emission peaks at 2.08 eV. Of that relaxation, 0.24 eV is the correction for the cell's size, mostly for the ions' polarisation beyond it. The motion and its forces are only those within the cell. By the forces that set off that motion, the phonons' mean energy is 87 meV, and so the Huang–Rhys factor is 8.5. That makes the band 0.60 eV wide at half its height in the cold, and 0.62 eV at 300 K. The two states' parabolas cross 1.5 eV up, which is the classical barrier to capture without light. Any error in HSE06's gap passes into these energies. Stiff modes rule the phonons' mean energy, so the Huang–Rhys factor is a lower bound. The hole is taken from its band's edge, though by this method it first traps itself in this crystal, by 0.62 eV, which would lower the zero-phonon line by as much. In our tests in GaN, this method's emission peaks were 0.15 to 0.9 eV too low.", "H₂ and O₂ are taken as no richer than at 1000 K and 1 bar, and all else is at 0 K. Steam and hydrogen's other gaseous compounds are counted only as solids at 0 K, so in a crystal that hydrogen reduces easily the true formation energy is higher. With the Fermi level less than 1.40 eV above the valence-band top its energy is below zero, so it would form until it had pushed the Fermi level back.", "At a charge of −2, where it isn't stable, the last carriers may be the band's own, which only so small a cell holds near the defect. By this method, the last electron at a charge of −1 is bound hardly more deeply, if at all, than one that traps itself in the perfect crystal, which gains 0.72 eV with its self-interaction avoided. So it may belong or pass to the host, and that charge may not be stable. Only its likeliest places were calculated, so a lower one may have been missed. Only the nearest neighbours are listed, so longer bonds may be left out. In such a compound of Mo, HSE06's gap may be too wide as well as too narrow, and the levels' depths err with it. The edges' error also passes into the formation energies of charged states, and of those with a shallow or localised carrier."], "on_the_method": {"known_error": "This sort of defect wasn't checked systematically, but donors' levels deeper than 0.1 eV were 0.4 eV from measured ones on average, and anion vacancies' 0.6 eV; formation energies were 0.5 eV off for Schottky and Frenkel pairs, nearly all in halides, and a like calculation of neutral oxygen vacancies was 0.8 eV off."}}, "run_times": {"this_property": ["Our DFT code, r²SCAN single point (36 atoms, 24 k-points): 10 s on 16 vCPUs (AMD EPYC).", "Our DFT code, HSE06 single point with band energies (36 atoms, 12 k-points, bands at 3 k-points): 4.8 min on 16 vCPUs (AMD EPYC).", "Our DFT code, r²SCAN single point with band energies (36 atoms, 48 k-points, bands at 4 k-points): 17 s on 16 vCPUs (AMD EPYC).", "Our DFT code, r²SCAN DFPT Γ-point phonons, permittivity and Born charges with their ground state (36 atoms, 24 k-points, further k-points of its own for the field's response): 2.1 min on 16 vCPUs (AMD EPYC).", "pydefect, finite-size charge corrections, 19 runs: 2 to 4 s each on 4 vCPUs, summing to 54 s.", "Its runs, timed or not, include those on the perfect crystal, and any on an element, but not those behind its hull of competing phases."]}}